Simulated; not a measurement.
{"property": "hyperfine couplings of a paramagnetic defect, as ESR and ENDOR would see them", "host": "β-Ga₂O₃", "formula": "Ga2O3", "defect": "Be on a site of Ga next to a vacancy of O", "symbol": "Be_Ga–v_O", "charge": 0, "spin_S": "1/2", "lies_on": "site 1 of Ga's 2 kinds (4 O at a mean 1.84 Å in the crystal) and site 1 of O's 3 kinds (3 Ga at a mean 1.91 Å in the crystal)", "method": "Every coupling is calculated by DFT, and not measured, in the plane-wave PAW program VASP 6.6.1 (a patched build), with the tensors as in Szász, Hornos, Marsman and Gali (Phys. Rev. B 88, 075202). Each is under its method's name: the screened hybrid HSE06; DD-PBE0, an unscreened hybrid with a share of 1/ε∞ = 0.265 of exact exchange (with ε∞ from r²SCAN in our DFT code); the meta-GGA r²SCAN; or the GGA PBEsol. With less exact exchange a trapped carrier tends to spread further. The cell has 170 sites, on r²SCAN's lattice from our DFT code, with one mean-value k-point, a cutoff of 405 eV and the PAW files Be_sv, Ga_d_GW and O. The starting structure and the spin came from an earlier search over sites, shapes and spins, in r²SCAN and HSE06 in our DFT code. HSE06 relaxed it at that spin, aiming at forces under 0.05 eV/Å. Each method was then made self-consistent at that one structure and spin, from HSE06's orbitals. To show the one k-point's error, which is probably smaller in the hybrids, PBEsol was also run on a 2×2×2 Monkhorst–Pack mesh. The contact term includes VASP's perturbative term for the core's polarisation at O, which VASP finds with a GGA's potential in every method. It leaves out the frozen core's polarisation at Ga. The calculation is scalar-relativistic, with no spin–orbit coupling, and so has no g shift and no orbital term. It has no vibrations either. Nuclear spins, moments and abundances are from EasySpin's table, after Stone (IAEA INDC(NDS)-0658 and 0650).", "lab_check": "For nuclei other than transition-metal guests' own, the method passed its check against 73 measured couplings of 45 centres: HSE06's median error in a coupling's size was 7%, with 65 within 30%. DD-PBE0's was 7%, r²SCAN's 10% and PBEsol's 19%. HSE06's median error in 16 measured quadrupole couplings' sizes was 8%, and 58 of 71 centres had the point group of their source's model. Signs weren't checked, and many of the measured values were read from abstracts or from others' tables. Another 8 measured centres have no finished calculation.", "known_error": "In tests in HSE06 on a few centres, the largest coupling of the atom with the most spin changed by up to 7% in a cell twice as large (5 centres, in SiC, AlN, Si₃N₄ and HfO₂), by up to 3% with a higher cutoff and finer grids (9 centres), and by under 1% when relaxed further (10). In the first two of those tests, weaker couplings changed by up to 11% and 6%. All of those were at the Γ point. For five more centres in smaller cells of InGaZnO₄, In₂O₃ and ZnO, three of them at a mean-value point, the higher cutoff and finer grids changed none by over 4%. In narrower gaps the spin reaches further, and the errors are larger: for Se⁺ in Si, in PBEsol, 512 sites on a mesh changed the nearest Si's coupling by about 20%, and a weaker one by over a factor of two. Each PAW file was tested on a few small radicals or free ions, against all-electron X2C in PySCF in the same functional, with the coupling's operator by our own code. Each isotope below has VASP's error in a for the worst test with s-like spin, and for the worst with pure p or d spin, whose a comes from polarisation alone, where there was such a test. Those errors are percentages of the all-electron HSE06 value, and a positive one lies on the side away from zero. With p or d spin, much of r²SCAN's and PBEsol's difference from HSE06 in a is this error in the core's treatment, so b and the atoms' spins compare the functionals more fairly. The field gradients weren't tested in that way. Quadrupole couplings of B, Zn, Ga, Ge and In may be somewhat off. Searching 61 defects again, with three times the random moves, found a lower state at 7 of their 183 stable charges (4%).", "definitions": "Couplings are for H = S·A·I, with the state's whole spin S, and include the sign of the isotope's magnetic moment. The isotropic part a is the contact term. The axial part b is half of the dipolar principal value of largest size, so an axial tensor has a + 2b along its axis and a − b across it. At g = 2, 28.0 MHz splits a line by 1 mT. Vzz is the electric field gradient's principal value of largest size, and η is |Vxx − Vyy|/|Vzz|. In the methods other than HSE06, b and Vzz are from the principal values whose axes lie nearest to HSE06's. An atom's spin is the net spin, in electrons, of all the space that is nearer to it than to any other atom, so a vacancy's is shared among its neighbours. The parts by angular momentum are those within its PAW sphere, which misses much of a diffuse orbital and can take in some of a neighbour's. Places are in Å from the defect's middle. They and the axes are in the Cartesian frame of the primitive cell below. A small v is a vacancy.", "notes": ["In the search this charge was never the lowest, at any Fermi level in the gap, so it would be seen only out of equilibrium, as after light or irradiation.", "The quadrupole coupling of Be may be somewhat too large, through its PAW file.", "In r²SCAN the a of Be is a little rough. "], "structure_in_HSE06": {"in_words": "One Be lies 0.59 Å from a 4-fold site of Ga, with 3 O at 1.56 to 1.59 Å. A 3-fold site of O is empty, 2.42 Å from the Be.", "atoms_as_element_x_y_z_spin": ["Be 0.32 0.00 1.17 0.04", "O 1.07 1.34 0.91 0.01", "O 1.07 -1.35 0.91 0.01", "O -1.09 0.00 1.92 0.00", "Ga 0.07 -1.55 -2.40 0.24", "Ga 0.07 1.55 -2.41 0.24", "O 0.21 0.00 -3.76 0.08"]}, "spin_on_all_atoms_by_element": {"HSE06": {"Be": 0.04, "Ga": 0.56, "O": 0.4}, "DD-PBE0": {"Be": 0.04, "Ga": 0.56, "O": 0.4}, "r²SCAN": {"Be": 0.03, "Ga": 0.55, "O": 0.42}, "PBEsol": {"Be": 0.03, "Ga": 0.51, "O": 0.46}, "PBEsol on the mesh": {"Be": 0.03, "Ga": 0.51, "O": 0.46}}, "isotopes": {"⁹Be": {"I": "3/2", "γ/2π_MHz/T": -5.983, "Q_barn": 0.0529, "natural_abundance_percent": 100.0, "tests_on_radicals": {"with s-like spin": {"all_electron_a_in_HSE06_MHz": -180, "VASP's_error_percent": {"HSE06": 0, "r²SCAN": -8, "PBEsol": 1}}, "VASP's_error_in_b_in_HSE06_percent": -4}}, "⁶⁹Ga": {"I": "3/2", "γ/2π_MHz/T": 10.248, "Q_barn": 0.171, "natural_abundance_percent": 60.108, "tests_on_radicals": {"with s-like spin": {"all_electron_a_in_HSE06_MHz": 1783, "VASP's_error_percent": {"HSE06": -1, "r²SCAN": -3, "PBEsol": 0}}, "with pure p spin": {"all_electron_a_in_HSE06_MHz": -310, "VASP's_error_percent": {"HSE06": 22, "r²SCAN": 31, "PBEsol": 5}}, "VASP's_error_in_b_in_HSE06_percent": -2}}, "¹⁷O": {"I": "5/2", "γ/2π_MHz/T": -5.774, "Q_barn": -0.0256, "natural_abundance_percent": 0.038, "tests_on_radicals": {"with s-like spin": {"all_electron_a_in_HSE06_MHz": -275, "VASP's_error_percent": {"HSE06": 3, "r²SCAN": 15, "PBEsol": 6}}, "with pure p spin": {"all_electron_a_in_HSE06_MHz": -58.8, "VASP's_error_percent": {"HSE06": 5, "r²SCAN": 69, "PBEsol": 19}}, "VASP's_error_in_b_in_HSE06_percent": 2}}}, "about_the_shells": "No symmetry was imposed on the runs. The approximate point group has those of the crystal's operations that keep the nearby atoms within 0.07 Å (0.2 Å in a flexible network, if its bonds match), and the main spins and their couplings within 15%, in HSE06 or on a mesh if one was run. Spins and tensors are averaged over it, since the supercell and its k-point often have less symmetry than the defect. Where they split like nuclei by more than that, the group found is too low. A shell is the nuclei of one element that lie about as far from the defect's middle and whose principal values match within about 5% of the largest, by symmetry or by chance. Its values are their mean, and its place, neighbours and axis are those of one of them. Only the defect's own atoms, those with the most spin and the most strongly coupled are given, and none that lies nearly as close to the defect's image in the next cell. The values are for one frozen structure, whose spin can be gathered on fewer atoms than ESR finds. A real centre that hops or tunnels between like distortions shows their average, and one on another of the host's sites may differ.", "approximate_point_group": "Cs", "shells": [{"nucleus": "⁹Be", "count": 1, "role": "the defect's own", "place_Å": "0.32 0.00 1.17", "from_the_nearest_atom_with_the_most_spin_Å": 3.9, "neighbours": "3 O at 1.56 to 1.59 Å", "spin_on_each_atom": {"HSE06": 0.035, "DD-PBE0": 0.036, "r²SCAN": 0.03, "PBEsol": 0.028, "PBEsol on the mesh": 0.029}, "spin_in_its_sphere_in_HSE06": {"p": 0.001}, "isotropic_a_MHz": {"HSE06": -0.12, "DD-PBE0": -0.08, "r²SCAN": 0.09, "PBEsol": -0.45, "PBEsol on the mesh": -0.48}, "axial_b_MHz": {"HSE06": -0.31, "DD-PBE0": -0.31, "r²SCAN": -0.27, "PBEsol": -0.25, "PBEsol on the mesh": -0.25}, "principal_values_in_HSE06_MHz": [-0.73, 0.22, 0.17], "axis_of_b_in_HSE06": "0.21 0.00 0.98", "quadrupole_coupling_eQVzz/h_MHz": {"HSE06": 2.1, "DD-PBE0": 2.1, "r²SCAN": 2.0, "PBEsol": 2.0, "PBEsol on the mesh": 2.0}, "η_in_HSE06": 0.03}, {"nucleus": "⁶⁹Ga", "count": 2, "role": "the one with the most spin in HSE06", "place_Å": "0.07 -1.55 -2.40", "neighbours": "5 O at 1.93 to 2.07 Å", "spin_on_each_atom": {"HSE06": 0.24, "DD-PBE0": 0.242, "r²SCAN": 0.228, "PBEsol": 0.185, "PBEsol on the mesh": 0.187}, "spin_in_its_sphere_in_HSE06": {"s": 0.061, "p": 0.046, "d": 0.011}, "isotropic_a_MHz": {"HSE06": 1204, "DD-PBE0": 1206, "r²SCAN": 1210, "PBEsol": 1054, "PBEsol on the mesh": 1057}, "axial_b_MHz": {"HSE06": 32.9, "DD-PBE0": 33.5, "r²SCAN": 32.0, "PBEsol": 24.6, "PBEsol on the mesh": 25.0}, "principal_values_in_HSE06_MHz": [1270, 1172, 1171], "axis_of_b_in_HSE06": "-0.18 0.80 0.57", "quadrupole_coupling_eQVzz/h_MHz": {"HSE06": 23.9, "DD-PBE0": 23.8, "r²SCAN": 23.4, "PBEsol": 27.1, "PBEsol on the mesh": 26.9}, "η_in_HSE06": 0.16}, {"nucleus": "¹⁷O", "count": 1, "place_Å": "0.21 0.00 -3.76", "from_the_nearest_atom_with_the_most_spin_Å": 2.06, "neighbours": "4 Ga at 1.88 to 2.07 Å", "spin_on_each_atom": {"HSE06": 0.077, "DD-PBE0": 0.078, "r²SCAN": 0.075, "PBEsol": 0.068, "PBEsol on the mesh": 0.068}, "spin_in_its_sphere_in_HSE06": {"s": 0.016, "p": 0.043}, "isotropic_a_MHz": {"HSE06": -144, "DD-PBE0": -145, "r²SCAN": -139, "PBEsol": -128, "PBEsol on the mesh": -129}, "core's_part_of_a_in_HSE06_MHz": 4.81, "axial_b_MHz": {"HSE06": -9.64, "DD-PBE0": -9.8, "r²SCAN": -9.48, "PBEsol": -7.71, "PBEsol on the mesh": -7.59}, "principal_values_in_HSE06_MHz": [-163, -135, -134], "axis_of_b_in_HSE06": "0.05 0.00 1.00", "quadrupole_coupling_eQVzz/h_MHz": {"HSE06": -2.54, "DD-PBE0": -2.53, "r²SCAN": -2.52, "PBEsol": -2.63, "PBEsol on the mesh": -2.64}, "η_in_HSE06": 0.16}, {"nucleus": "⁶⁹Ga", "count": 1, "place_Å": "1.56 0.01 -5.07", "from_the_nearest_atom_with_the_most_spin_Å": 3.42, "neighbours": "4 O at 1.83 to 1.88 Å", "spin_on_each_atom": {"HSE06": 0.015, "DD-PBE0": 0.015, "r²SCAN": 0.015, "PBEsol": 0.016, "PBEsol on the mesh": 0.017}, "spin_in_its_sphere_in_HSE06": {"s": 0.007, "p": 0.006, "d": 0.001}, "isotropic_a_MHz": {"HSE06": 146, "DD-PBE0": 143, "r²SCAN": 163, "PBEsol": 173, "PBEsol on the mesh": 184}, "axial_b_MHz": {"HSE06": 4.35, "DD-PBE0": 4.38, "r²SCAN": 4.24, "PBEsol": 3.73, "PBEsol on the mesh": 3.83}, "principal_values_in_HSE06_MHz": [155, 142, 142], "axis_of_b_in_HSE06": "0.92 0.00 -0.40", "quadrupole_coupling_eQVzz/h_MHz": {"HSE06": 16.7, "DD-PBE0": 16.7, "r²SCAN": 16.6, "PBEsol": 17.2, "PBEsol on the mesh": 17.1}, "η_in_HSE06": 0.53}, {"nucleus": "⁶⁹Ga", "count": 2, "place_Å": "2.94 -3.04 -1.71", "from_the_nearest_atom_with_the_most_spin_Å": 3.31, "neighbours": "4 O at 1.83 to 1.86 Å", "spin_on_each_atom": {"HSE06": 0.006, "DD-PBE0": 0.006, "r²SCAN": 0.007, "PBEsol": 0.008, "PBEsol on the mesh": 0.008}, "spin_in_its_sphere_in_HSE06": {"s": 0.004, "p": 0.002, "d": 0.001}, "isotropic_a_MHz": {"HSE06": 76.6, "DD-PBE0": 73.9, "r²SCAN": 89.4, "PBEsol": 104, "PBEsol on the mesh": 99.2}, "axial_b_MHz": {"HSE06": 1.72, "DD-PBE0": 1.74, "r²SCAN": 1.66, "PBEsol": 1.38, "PBEsol on the mesh": 1.46}, "principal_values_in_HSE06_MHz": [80.0, 75.0, 74.8], "axis_of_b_in_HSE06": "-0.26 0.93 -0.25", "quadrupole_coupling_eQVzz/h_MHz": {"HSE06": 16.1, "DD-PBE0": 16.1, "r²SCAN": 15.7, "PBEsol": 15.8, "PBEsol on the mesh": 15.9}, "η_in_HSE06": 0.87}, {"nucleus": "¹⁷O", "count": 2, "place_Å": "1.95 -1.51 -1.99", "from_the_nearest_atom_with_the_most_spin_Å": 1.93, "neighbours": "3 Ga at 1.83 to 1.93 Å", "spin_on_each_atom": {"HSE06": 0.033, "DD-PBE0": 0.034, "r²SCAN": 0.032, "PBEsol": 0.03, "PBEsol on the mesh": 0.03}, "spin_in_its_sphere_in_HSE06": {"s": 0.006, "p": 0.015}, "isotropic_a_MHz": {"HSE06": -57.7, "DD-PBE0": -57.6, "r²SCAN": -56.7, "PBEsol": -55.7, "PBEsol on the mesh": -54.8}, "core's_part_of_a_in_HSE06_MHz": 1.52, "axial_b_MHz": {"HSE06": -3.36, "DD-PBE0": -3.45, "r²SCAN": -3.37, "PBEsol": -2.74, "PBEsol on the mesh": -2.78}, "principal_values_in_HSE06_MHz": [-64.4, -54.3, -54.3], "axis_of_b_in_HSE06": "0.89 -0.41 -0.20", "quadrupole_coupling_eQVzz/h_MHz": {"HSE06": 6.85, "DD-PBE0": 6.83, "r²SCAN": 6.71, "PBEsol": 6.81, "PBEsol on the mesh": 6.8}, "η_in_HSE06": 0.15}, {"nucleus": "¹⁷O", "count": 2, "place_Å": "-1.85 -1.50 -3.00", "from_the_nearest_atom_with_the_most_spin_Å": 2.01, "neighbours": "4 Ga at 1.87 to 2.11 Å", "spin_on_each_atom": {"HSE06": 0.041, "DD-PBE0": 0.042, "r²SCAN": 0.04, "PBEsol": 0.037, "PBEsol on the mesh": 0.038}, "spin_in_its_sphere_in_HSE06": {"s": 0.005, "p": 0.022}, "isotropic_a_MHz": {"HSE06": -51.0, "DD-PBE0": -50.9, "r²SCAN": -50.4, "PBEsol": -50.4, "PBEsol on the mesh": -50.2}, "core's_part_of_a_in_HSE06_MHz": 2.92, "axial_b_MHz": {"HSE06": -4.75, "DD-PBE0": -4.85, "r²SCAN": -4.71, "PBEsol": -3.84, "PBEsol on the mesh": -4.12}, "principal_values_in_HSE06_MHz": [-60.5, -46.4, -46.2], "axis_of_b_in_HSE06": "0.70 0.40 0.59", "quadrupole_coupling_eQVzz/h_MHz": {"HSE06": -2.21, "DD-PBE0": -2.21, "r²SCAN": -2.08, "PBEsol": -2.03, "PBEsol on the mesh": -2.04}, "η_in_HSE06": 0.47}, {"nucleus": "⁶⁹Ga", "count": 2, "place_Å": "-1.70 3.05 -4.44", "from_the_nearest_atom_with_the_most_spin_Å": 3.08, "neighbours": "6 O at 1.93 to 2.12 Å", "spin_on_each_atom": {"HSE06": 0.003, "DD-PBE0": 0.003, "r²SCAN": 0.004, "PBEsol": 0.005, "PBEsol on the mesh": 0.004}, "spin_in_its_sphere_in_HSE06": {"s": 0.002, "p": 0.001}, "isotropic_a_MHz": {"HSE06": 44.1, "DD-PBE0": 42.0, "r²SCAN": 54.5, "PBEsol": 73.9, "PBEsol on the mesh": 67.6}, "axial_b_MHz": {"HSE06": 0.69, "DD-PBE0": 0.7, "r²SCAN": 0.7, "PBEsol": 0.63, "PBEsol on the mesh": 0.66}, "principal_values_in_HSE06_MHz": [45.5, 43.5, 43.3], "axis_of_b_in_HSE06": "0.19 0.74 -0.64", "quadrupole_coupling_eQVzz/h_MHz": {"HSE06": 11.7, "DD-PBE0": 11.7, "r²SCAN": 11.3, "PBEsol": 11.4, "PBEsol on the mesh": 11.4}, "η_in_HSE06": 0.22}], "agreement_between_methods": {"about": "Each is against HSE06. The overlap is 1 − Σ|s − s′|/Σ(|s| + |s′|) over all atoms, and is 1 where their spins are the same. The counts and the mean are over the shells above that have a principal value of 5 MHz or more in HSE06, and the mean is of the changes' sizes, in the principal value whose axis lies nearest to that of HSE06's largest. DD-PBE0 has nearly HSE06's share of exact exchange in this host, so their agreement is little test.", "DD-PBE0": {"overlap_of_the_atoms'_spins": 0.99, "shells_with_the_same_sign_of_a": "7 of 7", "same_strongest_shell": true, "mean_change_in_the_largest_principal_value_percent": 2}, "r²SCAN": {"overlap_of_the_atoms'_spins": 0.96, "shells_with_the_same_sign_of_a": "7 of 7", "same_strongest_shell": true, "mean_change_in_the_largest_principal_value_percent": 8}, "PBEsol": {"overlap_of_the_atoms'_spins": 0.85, "shells_with_the_same_sign_of_a": "7 of 7", "same_strongest_shell": true, "mean_change_in_the_largest_principal_value_percent": 21}}, "host_crystal": {"space_group": "C2/m", "primitive_cell_Å": ["0.0000 3.0398 0.0000", "-1.3888 0.0000 5.6410", "6.1283 -1.5199 0.0022"], "supercell_matrix": [[-2, -2, -1], [-4, 1, 0], [1, -1, -2]], "nearest_image_Å": 12.6}, "run_times": ["a rough start in PBEsol or PBEsol+U, an HSE06 relaxation, and the couplings in HSE06 and then in the three other methods, and in PBEsol on a mesh, in VASP (169 atoms): 23,563 s on 32 vCPUs (Intel Xeon)."]}